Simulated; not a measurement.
{"material": "amorphous SiO₂/largely crystalline HfO₂ with an oxide layer of 50% In and 50% Sn", "family": "dipole layers between amorphous silica and largely crystalline hafnia", "design": {"dopant": "Sn", "codopant": "In", "share": 50}, "added_cations_1e14_per_cm2": {"In": 3.63, "Sn": 3.63}, "method": "Learned potentials made this structure. NEP89 quenched the two films, and PET-MAD relaxed them, and then, with every mass set to 25 u, melted the middle of the stack at 5000 K, held it at 3200 K for 4.5 ps, cooled it to 1400 K in 9 ps and then to 100 K, and relaxed it. r²SCAN at 500 eV (PAW, Γ point, dipole correction) then relaxed it for up to 12 steps, towards 0.12 eV/Å. Atoms tagged 0 stayed where the potentials put them, and those tagged 2 moved as one body. The undoped stacks' and crystalline oxides' values were calculated beforehand in the DFT code, with the same PAW files. A threshold shift is the vacuum step of a blank, which is the same stack with a layer of HfO₂, less this stack's.", "check_against_measurements": "This method missed its check: for six elements, differences between mean shifts were 0.32 V off, where 0.25 was allowed and predicting no change gives 0.44. That supports a large change's direction, and not its size. The other quantities are unchecked. No measured shift was compared for In. No measured shift was compared for Sn.", "limits": "There is no silicon channel, gate metal or fixed charge, and the layer was put at the interface by hand. The potentials have no explicit long-range electrostatics. PET-MAD's energies favour large dipoles more than r²SCAN's do, so it probably exaggerates differences between layers. The slab's free faces can set its gap. The melt's height is fixed by an assumed volume for each oxide, which the added thickness mostly repeats.", "note": "This is one small glass. Its step scatters from glass to glass by 0.6 to 1.2 V, depending on the layer, so only the mean of many is a prediction. A state's shares are as the DFT code divides it among the atoms, and another division would give other shares.", "zero_of_the_shifts": "The blank only adds HfO₂ to HfO₂, which should shift nothing, yet its vacuum step lies 0.26 ± 0.05 V from that of the stack with no layer, for an unknown cause. So the zero of these shifts is unsure by about that much, and those from the blank were mostly more negative than the measured ones. This layer's mean shift is negative from the blank and positive from the stack with no layer, so the calculation doesn't show which way it moves a threshold.", "threshold_shift_of_all_cells_V": {"mean": -0.106, "standard_error": 0.069, "cells": 125, "mean_from_the_stack_with_no_layer": 0.149}, "r2SCAN": {"vacuum_step_hafnia_less_silica_eV": -2.082, "slab_gap_eV": 3.098, "highest_filled_state_shares": {"Si": 0.03, "O": 0.95, "Hf": 0.01, "Sn": 0.01, "In": 0.01}, "lowest_empty_state_shares": {"Si": 0.02, "O": 0.57, "Hf": 0.08, "Sn": 0.17, "In": 0.15}, "threshold_shift_V": 0.241, "largest_force_left_eV_per_angstrom": 0.091, "dopants": {"In": {"effective_coordination_number": 4.41, "oxygen_bond_angstrom": 2.101, "share_of_its_oxygens_on_Si": 0.5, "share_of_its_oxygens_on_Hf": 0.36}, "Sn": {"effective_coordination_number": 5.29, "oxygen_bond_angstrom": 2.045, "share_of_its_oxygens_on_Si": 0.29, "share_of_its_oxygens_on_Hf": 0.71}}, "Si_O_Si_bridges": 42, "oxygens_on_one_Si": 12, "O_O_bonds": 0}, "structure_from_the_learned_potentials": {"cell_angstrom": [10.5, 10.5, 29.0], "elements": "Si O O O O Si Si O O O Si O Si O O Si Si O Si Si O O O O O O O Si O O Si O O O O O O O Si O Si Si O O Si O Si O O O O Si O O O O Si O O O Si O O Si O O Si O O Si Si Si O O O O Hf O O Hf Hf O O O O O Hf O O O O O Hf O O O Hf O O O O O O Hf O O Hf Hf Hf O O O O O Hf O O Hf Hf Hf O O Hf O O Hf O O O O Hf Hf O O Hf O Hf O Hf Hf O Hf Hf O Sn O In In O O O Sn In O Sn O O O O O O O In O Sn O", "tags": "1111101001001000110101010100110100111100100110101001001000011110010110111121112112111211121211222122111121221212211111122222212121221122221222221111111111111111111111", "positions_angstrom": [[0.16, 4.72, 10.696], [6.266, 6.035, 10.692], [2.146, 8.474, 11.636], [8.404, 10.24, 11.824], [10.314, 2.085, 15.963], [1.683, 9.349, 5.864], [9.15, 6.886, 9.574], [3.358, 4.165, 8.46], [4.925, 0.256, 5.621], [8.462, 8.078, 10.424], [9.61, 0.079, 6.048], [5.833, 0.377, 8.088], [3.612, 1.962, 11.49], [0.012, 7.313, 8.74], [5.95, 8.423, 5.292], [5.747, 9.278, 8.358], [8.829, 2.69, 9.786], [2.894, 3.25, 12.211], [7.364, 8.308, 6.136], [5.89, 1.874, 13.544], [2.105, 6.207, 7.707], [0.472, 4.215, 12.2], [8.967, 1.576, 5.87], [9.676, 1.891, 12.966], [4.511, 8.769, 7.413], [5.494, 8.559, 9.804], [7.072, 8.589, 7.719], [4.584, 9.181, 5.818], [7.739, 3.341, 10.742], [2.936, 0.509, 11.776], [1.116, 0.447, 8.169], [5.121, 1.897, 12.085], [8.209, 4.13, 6.56], [3.106, 8.949, 5.141], [9.304, 9.694, 15.038], [0.46, 10.367, 12.055], [4.818, 1.946, 14.745], [6.913, 8.355, 12.691], [8.014, 2.541, 6.792], [8.266, 6.064, 8.46], [8.322, 8.656, 11.958], [0.682, 6.831, 7.335], [0.907, 7.991, 6.257], [9.618, 1.4, 10.366], [5.1, 7.096, 10.455], [1.533, 2.036, 8.154], [9.63, 0.777, 11.849], [8.243, 2.182, 8.364], [1.566, 5.243, 10.126], [2.145, 10.183, 7.176], [6.48, 2.259, 6.384], [1.769, 10.03, 11.214], [10.131, 0.107, 7.606], [10.202, 5.732, 6.679], [6.973, 0.678, 13.748], [7.892, 6.78, 5.967], [8.597, 5.654, 6.911], [3.987, 2.076, 7.194], [8.492, 9.428, 5.728], [9.571, 5.908, 10.812], [1.923, 4.347, 12.956], [3.83, 6.454, 9.674], [10.083, 3.727, 9.574], [5.31, 1.259, 6.825], [0.48, 10.253, 5.17], [3.579, 2.087, 9.87], [3.064, 2.584, 8.392], [1.465, 10.275, 9.634], [4.517, 7.401, 11.998], [2.675, 5.5, 9.027], [2.951, 7.398, 12.524], [10.023, 8.293, 14.474], [0.096, 10.146, 20.225], [4.109, 2.669, 19.821], [1.858, 9.299, 22.046], [2.335, 1.328, 15.744], [2.076, 2.549, 19.814], [1.063, 8.673, 14.954], [8.856, 9.299, 22.044], [7.457, 2.926, 17.474], [1.724, 9.747, 19.06], [3.608, 8.973, 23.858], [3.601, 10.306, 20.226], [9.676, 6.851, 15.136], [7.16, 0.022, 20.228], [1.854, 1.326, 21.844], [8.87, 2.595, 20.066], [5.211, 1.101, 17.649], [5.817, 4.037, 17.563], [5.357, 4.047, 22.044], [3.548, 5.326, 20.166], [8.858, 4.051, 22.048], [4.502, 7.758, 20.108], [8.283, 4.081, 15.879], [3.607, 1.28, 23.798], [0.106, 6.532, 23.809], [3.609, 10.412, 22.328], [5.322, 6.515, 18.845], [7.107, 6.531, 23.804], [1.858, 4.051, 22.043], [2.849, 9.543, 17.002], [1.839, 4.246, 14.539], [1.858, 1.148, 18.544], [5.363, 4.314, 19.422], [0.11, 3.721, 23.857], [6.7, 2.619, 19.569], [5.357, 7.826, 23.434], [0.106, 10.414, 22.329], [7.969, 5.996, 15.498], [7.106, 3.721, 23.859], [0.105, 5.846, 19.833], [0.106, 8.974, 23.857], [8.855, 1.327, 21.847], [3.418, 7.84, 14.049], [5.615, 7.714, 14.047], [1.868, 6.482, 17.111], [2.617, 7.843, 19.41], [5.367, 0.838, 19.588], [8.636, 6.078, 19.388], [8.856, 7.827, 23.435], [8.858, 6.578, 21.85], [3.608, 6.53, 23.806], [5.356, 2.575, 23.434], [5.355, 1.326, 21.848], [0.107, 1.28, 23.8], [1.895, 5.896, 18.996], [7.105, 8.972, 23.858], [6.86, 3.215, 13.513], [5.355, 6.574, 21.85], [0.225, 3.011, 20.374], [8.857, 2.575, 23.433], [1.856, 7.828, 23.438], [7.714, 6.396, 17.471], [4.753, 7.25, 16.145], [0.108, 5.166, 22.335], [5.358, 9.297, 22.042], [3.608, 5.164, 22.333], [7.108, 1.28, 23.805], [8.843, 9.842, 19.004], [7.108, 5.163, 22.332], [1.856, 6.578, 21.853], [1.857, 2.576, 23.43], [7.108, 10.414, 22.331], [3.607, 3.722, 23.858], [2.761, 7.814, 16.001], [7.066, 5.184, 20.293], [8.698, 2.456, 14.572], [0.595, 0.139, 16.068], [0.114, 9.53, 17.793], [2.402, 5.902, 12.609], [7.599, 1.489, 16.1], [4.135, 0.608, 16.077], [1.527, 3.212, 16.258], [7.525, 9.501, 17.397], [6.231, 7.858, 17.489], [7.126, 7.963, 15.416], [8.752, 4.064, 18.636], [5.303, 9.664, 15.264], [9.561, 8.12, 12.919], [1.934, 3.936, 18.227], [8.344, 7.994, 19.465], [8.825, 1.388, 18.55], [6.87, 4.645, 12.026], [5.348, 9.049, 18.901], [7.324, 10.122, 15.456], [6.607, 5.916, 13.917]]}, "structure_after_r2SCAN": {"cell_angstrom": [10.5, 10.5, 29.0], "elements": "Si O O O O Si Si O O O Si O Si O O Si Si O Si Si O O O O O O O Si O O Si O O O O O O O Si O Si Si O O Si O Si O O O O Si O O O O Si O O O Si O O Si O O Si O O Si Si Si O O O O Hf O O Hf Hf O O O O O Hf O O O O O Hf O O O Hf O O O O O O Hf O O Hf Hf Hf O O O O O Hf O O Hf Hf Hf O O Hf O O Hf O O O O Hf Hf O O Hf O Hf O Hf Hf O Hf Hf O Sn O In In O O O Sn In O Sn O O O O O O O In O Sn O", "tags": "1111101001001000110101010100110100111100100110101001001000011110010110111121112112111211121211222122111121221212211111122222212121221122221222221111111111111111111111", "positions_angstrom": [[0.122, 4.742, 10.644], [6.234, 6.039, 10.622], [2.049, 8.393, 11.494], [8.342, 10.255, 11.693], [10.107, 2.031, 15.888], [1.683, 9.349, 5.864], [9.135, 6.906, 9.547], [3.358, 4.165, 8.46], [4.925, 0.256, 5.621], [8.367, 8.088, 10.327], [9.61, 0.079, 6.048], [5.833, 0.377, 8.088], [3.522, 1.899, 11.447], [0.012, 7.313, 8.74], [5.95, 8.423, 5.292], [5.747, 9.278, 8.358], [8.845, 2.704, 9.762], [2.781, 3.163, 12.171], [7.364, 8.308, 6.136], [5.781, 1.838, 13.407], [2.105, 6.207, 7.707], [0.38, 4.18, 12.138], [8.967, 1.576, 5.87], [9.646, 1.796, 12.984], [4.511, 8.769, 7.413], [5.475, 8.582, 9.807], [7.072, 8.589, 7.719], [4.584, 9.181, 5.818], [7.769, 3.325, 10.753], [2.887, 0.431, 11.765], [1.116, 0.447, 8.169], [5.056, 1.9, 11.944], [8.209, 4.13, 6.56], [3.106, 8.949, 5.141], [9.101, 9.623, 14.896], [0.399, 10.294, 12.024], [4.662, 1.9, 14.563], [6.773, 8.394, 12.577], [8.014, 2.541, 6.792], [8.266, 6.064, 8.46], [8.187, 8.675, 11.844], [0.682, 6.831, 7.335], [0.907, 7.991, 6.257], [9.684, 1.454, 10.361], [5.078, 7.108, 10.4], [1.533, 2.036, 8.154], [9.6, 0.744, 11.803], [8.243, 2.182, 8.364], [1.556, 5.233, 10.113], [2.145, 10.183, 7.176], [6.48, 2.259, 6.384], [1.708, 9.974, 11.177], [10.131, 0.107, 7.606], [10.202, 5.732, 6.679], [6.829, 0.614, 13.56], [7.892, 6.78, 5.967], [8.597, 5.654, 6.911], [3.987, 2.076, 7.194], [8.492, 9.428, 5.728], [9.566, 5.951, 10.797], [1.832, 4.289, 12.883], [3.81, 6.476, 9.634], [10.046, 3.78, 9.499], [5.31, 1.259, 6.825], [0.48, 10.253, 5.17], [3.525, 2.031, 9.845], [3.064, 2.584, 8.392], [1.432, 10.257, 9.615], [4.425, 7.376, 11.92], [2.675, 5.5, 9.027], [2.84, 7.332, 12.397], [9.831, 8.227, 14.342], [-0.248, 10.088, 20.005], [3.743, 2.62, 19.598], [1.484, 9.249, 21.811], [2.127, 1.289, 15.51], [1.71, 2.498, 19.602], [0.865, 8.609, 14.807], [8.483, 9.249, 21.81], [7.068, 2.872, 17.272], [1.387, 9.698, 18.847], [3.235, 8.923, 23.624], [3.253, 10.248, 19.998], [9.469, 6.785, 14.993], [6.799, -0.019, 20.009], [1.48, 1.276, 21.61], [8.507, 2.555, 19.849], [4.96, 1.121, 17.422], [5.446, 4.017, 17.346], [4.983, 3.997, 21.81], [3.186, 5.285, 19.946], [8.484, 4.001, 21.813], [4.161, 7.766, 19.889], [8.02, 4.047, 15.759], [3.233, 1.23, 23.564], [-0.268, 6.482, 23.574], [3.235, 10.362, 22.093], [4.991, 6.512, 18.657], [6.734, 6.481, 23.569], [1.485, 4.001, 21.808], [2.597, 9.514, 16.806], [1.732, 4.244, 14.468], [1.52, 1.1, 18.321], [4.99, 4.277, 19.2], [-0.264, 3.671, 23.623], [6.327, 2.591, 19.36], [4.983, 7.776, 23.2], [-0.267, 10.364, 22.094], [7.747, 5.952, 15.332], [6.732, 3.671, 23.625], [-0.252, 5.815, 19.611], [-0.267, 8.924, 23.623], [8.481, 1.277, 21.613], [3.233, 7.832, 13.91], [5.428, 7.716, 13.893], [1.613, 6.434, 16.915], [2.277, 7.811, 19.199], [5.019, 0.802, 19.363], [8.274, 6.028, 19.197], [8.483, 7.777, 23.2], [8.485, 6.528, 21.616], [3.235, 6.481, 23.572], [4.983, 2.525, 23.199], [4.981, 1.276, 21.613], [-0.267, 1.231, 23.566], [1.552, 5.867, 18.797], [6.732, 8.922, 23.624], [6.748, 3.174, 13.417], [4.981, 6.524, 21.616], [-0.139, 2.977, 20.159], [8.484, 2.526, 23.199], [1.483, 7.778, 23.203], [7.412, 6.335, 17.285], [4.537, 7.233, 15.976], [-0.266, 5.116, 22.1], [4.984, 9.247, 21.807], [3.234, 5.114, 22.098], [6.734, 1.23, 23.57], [8.51, 9.793, 18.804], [6.734, 5.113, 22.098], [1.482, 6.528, 21.619], [1.484, 2.526, 23.195], [6.735, 10.364, 22.096], [3.233, 3.672, 23.623], [2.546, 7.763, 15.839], [6.689, 5.145, 20.074], [8.55, 2.441, 14.478], [0.393, 0.087, 15.872], [-0.2, 9.464, 17.582], [2.366, 5.819, 12.525], [7.351, 1.449, 15.906], [3.917, 0.558, 15.846], [1.315, 3.148, 16.102], [7.225, 9.488, 17.202], [5.987, 7.824, 17.332], [6.922, 7.915, 15.27], [8.362, 4.022, 18.449], [5.1, 9.635, 15.045], [9.4, 8.076, 12.787], [1.62, 3.903, 18.062], [7.902, 7.952, 19.232], [8.45, 1.325, 18.362], [6.776, 4.616, 11.935], [5.005, 9.037, 18.66], [7.131, 10.074, 15.257], [6.416, 5.893, 13.754]]}, "run_times": ["melt and quench of 2 cells with the learned potential PET-MAD, 64 runs (166 atoms): 2,500 to 6,075 s each on 4 vCPUs (AMD EPYC, Intel Xeon).", "r²SCAN relaxation, 127 runs (166 atoms): 131 to 1,155 s each on 16 vCPUs (AMD EPYC, Intel Xeon).", "HSE06 single point, 4 runs (166 atoms): 437 to 1,219 s each on 16 vCPUs (AMD EPYC, Intel Xeon)."]}